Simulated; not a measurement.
{"step": "Co(acac)3* → Co(CH3C(O)CHC(CH2)O)(acac)2* + H*", "covered_by": "I*, 6 in the cell, or 3.8 a nm²", "abbreviations": {"acac": "acetylacetonate, C5H7O2"}, "face": "CoSi(100)", "about": "Part of a network of reactions for the thermal atomic layer deposition of CoSi on itself. The slab was cut from the crystal at rev-vdW-DF2's lattice (a = 4.419 Å), and is 7.5 Å thick, with its lowest 50% of atoms held and Co and Si outermost. In rev-vdW-DF2 it had the lowest surface energy, by only 1 to 3%, of 29 endings of 6 low-index faces that aren't polar, each in its smallest cell, at chemical potentials midway between those of the film's equilibria with its two neighbouring solids. In rev-vdW-DF2's tests of this slab with Cl, CO and an adatom, a finer k-mesh than the energies' moved an energy of adsorption by up to 0.008 eV (0.5%), a wider cell (where the site was the same) by 0.005 eV (0.3%), and more held layers by 0.01 eV (0.7%), where the percentages are of those energies' mean size. The clean slab has no moment in rev-vdW-DF2, but r²SCAN+rVV10 has a magnetic state that is 20 meV an atom lower, which isn't used.", "method": "Plane-wave PAW DFT in our DFT code. rev-vdW-DF2 made the structures and vibrations, from starts that learned potentials proposed, and r²SCAN+rVV10, optB88-vdW and RPBE are single points on those structures. optB88-vdW is close kin to rev-vdW-DF2, so their agreement shows little. RPBE has no dispersion, so it binds large fragments too weakly, to the slab and to each other. A star marks what is adsorbed. Energies are electronic, with no zero-point energy unless they say so. PET-MAD ran with D3 dispersion. The slab is Co64Si64, with its lowest 64 atoms held, in a cell of 1.56 nm² by 27.5 Å, with a dipole correction. Its k-mesh is 2×2 shifted for structures and 2×2 shifted for energies, which are extrapolated from a Gaussian smearing of 0.2 eV. Each energy had a search for lower electronic states. rev-vdW-DF2's also tested for a magnet, and the other methods have spin only where it found one. In a bond or a structure the slab's atoms are marked (s) and the layer's (l), and z is from the slab's highest atom under the layer alone. Atoms count as bonded within 1.22 times the sum of their covalent radii plus 0.1 Å, and hollows of different stacking aren't told apart. Wavenumbers are with the slab held still, so by the reduced mass the stretch of a bond to one of its atoms is too low, by up to about half where that atom is much the lighter. The layer is held still too, so the stretch of a heavy atom's bond to one of its light atoms can be several times too low. The layer's copies are spectators, and whatever the equation names is added to them. Every structure has that same count, which stay whole on the slab but are arranged anew, and its energy is taken against the layer alone, as its own search arranged it, which needn't be the lowest way. What is added can squeeze the spectators into the rest of a small cell, which can cost more than on a wide face at this coverage. Only a metal atom that is added, bare or in a complex, may bond to spectators, and not if one of its ligands is their like. Any other bond to one counts as another species, and so as another step. Whether such a layer would form, or last at a process's temperature, isn't tested here. Each reactant and product is at its lowest found, in a cell of its own with the whole layer. But Co(acac)3* was sought by landing the free molecule, so a lower form may lie behind a barrier. A path may pass through such a form, and the values still count from the given one.", "the_layer_alone_in_rev-vdW-DF2": {"copies_by_their_bonds": {"I to 1 Co and 1 Si": 6}}, "search": "The learned potential PET-MAD began 18 scans and 40 guesses with the bonds half made, tried tops in 80 further arrangements of the spectators, and refined the lowest. DFT tried 2 of its lowest paths, and a lower one may exist. Moves between sites, of the spectators too, are taken to be faster than the step.", "known_errors": ["Against 15 barriers of small molecules on Ru, Rh, Ir and NiAl, derived from measurements (three are those of functionals that match molecular beams, one of them RPBE), the mean absolute error was 0.41 eV (46% of the mean size) in rev-vdW-DF2, 0.50 (55%) in r²SCAN+rVV10, 0.35 (39%) in optB88-vdW and 0.16 (18%) in RPBE. On average rev-vdW-DF2 put the 7 from the gas 0.56 eV (77%) too low, the 5 splittings on the surface 0.29 eV (31%) too low and the 3 recombinations 0.28 eV (22%) too high. In rev-vdW-DF2, 29 differences between them of over 0.2 eV (0.87 on average) were 58% off, and 86% had the right sign. So rev-vdW-DF2 missed our pass mark (0.2 eV and 25%, with differences under 50% off and 85% right in sign). RPBE met it. Trends between faces are barely tested. No measured case had a halogen, a precursor or a large ligand, or was on Mo or a silicide.", "In all 26 whole reactions that were checked against tabulated enthalpies (of metal halides, carbonyls and RuO₄), all four methods put the way from the gaseous precursor to the film too far uphill, by a mean 1.6 to 1.9 eV a molecule (47% to 57% of the mean size). Their spread doesn't show this error, and how it's shared among the steps is unknown.", "That check is of clean faces. Among spectators only two values were checked, water's binding among O on Ru and CO's barrier to burning among O on Rh (with 0.44 of a layer, against the measured 0.5), and the mean absolute error was 0.18 eV (20% of the mean size) in rev-vdW-DF2, 0.33 (37%) in r²SCAN+rVV10, 0.18 (21%) in optB88-vdW and 0.27 (30%) in RPBE. These are too few for a pass.", "A lower arrangement may exist. A fragment that is no step's reactant has seldom had such a start.", "Of 161 random states and tops on covered faces, a search twice as long from another seed found one lower by over 0.1 eV for 29 (18%), by 1.12 eV at most, and only a higher one for 25. It found one for 1 of the 2 that had none.", "In 14 random cases with no spin in the narrower cells, VASP's r²SCAN+rVV10 gave the saddles' heights over their two ends within 0.008 eV of this program's on average (1.0% of their mean size), and 0.04 eV at worst."], "outcome": "The top is a saddle that was converged on DFT's forces, with a negative curvature along its mode. DFT relaxations from its two sides gave the structures before and after it. Those could stop at 0.05 eV/Å, so either may be a shelf and no true minimum.", "top_above_the_reactants_eV": {"covered": {"rev-vdW-DF2": 1.19, "r²SCAN+rVV10": 1.18, "optB88-vdW": 1.34, "RPBE": 1.24, "range": "0.16 eV, 13% of their mean size (0.16 eV without RPBE)"}, "clean": {"rev-vdW-DF2": 0.73, "r²SCAN+rVV10": 0.72, "optB88-vdW": 0.82, "RPBE": 1.01}}, "top_above_the_free_molecule_eV": {"covered": {"rev-vdW-DF2": -0.14, "r²SCAN+rVV10": -0.49, "optB88-vdW": -0.31, "RPBE": 3.75, "range": "4.24 eV, 362% of their mean size (0.35 eV without RPBE)", "signs": "differ, but only by RPBE's"}, "clean": {"rev-vdW-DF2": -1.43, "r²SCAN+rVV10": -1.83, "optB88-vdW": -1.5, "RPBE": 1.8}}, "rise_of_the_top_from_the_clean_face_eV": {"rev-vdW-DF2": 1.29, "r²SCAN+rVV10": 1.34, "optB88-vdW": 1.19, "RPBE": 1.95, "range": "0.76 eV, 53% of their mean size (0.15 eV without RPBE)", "signs": "agree"}, "rates": {"about": "By transition-state theory, at kT/h over the highest in free energy of the top and the two sides, with no tunnelling, diffusion or count of equivalent paths. Where two fragments meet, a constant is per site, and is to be multiplied by both coverages. The adsorbate's atoms vibrate harmonically on a rigid slab, with imaginary modes and those under 50 cm⁻¹ raised to that, which understates the entropy of what is loosely bound. They leave out the layer's own vibrations and the entropy of its arrangements. The products apart have no energy here, so no rise to them is counted.", "°C": [200, 300, 400], "forward": {"rev-vdW-DF2_zero_point_change_to_the_top_eV": -0.15, "rev-vdW-DF2_prefactor_over_the_top_at_300_°C_per_s": "1.7e+13", "log10_rate_constant_per_s": {"rev-vdW-DF2": [2.1, 4.1, 5.5], "r²SCAN+rVV10": [2.2, 4.1, 5.5], "optB88-vdW": [0.5, 2.8, 4.4], "RPBE": [1.6, 3.7, 5.1], "range": [1.7, 1.3, 1.1], "range_without_RPBE": [1.7, 1.3, 1.1]}}, "from_the_gas": {"about": "Of an ideal gas that is trapped at every collision, and then either leaves or takes this step, on 15 sites a nm². It assumes a free way to where the path begins, which may be a ready hole in the layer, so the real chance may be orders of magnitude lower.", "collisions_per_site_and_s_at_10_Pa": [4300.0, 3900.0, 3600.0], "log10_chance_per_collision_if_the_way_in_is_free": {"rev-vdW-DF2": [-6.9, -7.3, -7.6], "r²SCAN+rVV10": [-3.2, -4.3, -5.0], "optB88-vdW": [-5.1, -5.9, -6.3], "RPBE": [-48.3, -41.5, -36.7], "range": [45.1, 37.2, 31.7], "range_without_RPBE": [3.7, 3.0, 2.6]}}}, "in_rev-vdW-DF2": {"apart": {"Co(acac)3*": "C to 1 Co (×2); O to 1 Si; O to 1 Co"}, "along_the_path": {"before": {"eV_against_the_top_on_the_structures_mesh": -1.22, "parting_C25–H28_Å": 1.1, "bonded": "O to 1 Co; C to 1 Co (×2); O to 1 Si"}, "top": {"eV_against_the_top_on_the_structures_mesh": 0.0, "parting_C25–H28_Å": 1.55, "bonded": "O to 1 Co; C to 1 Co (×3); H to 1 Co; O to 1 Si"}, "after": {"eV_against_the_top_on_the_structures_mesh": -0.37, "parting_C25–H28_Å": 2.27, "bonded": "O to 1 Co; C to 1 Co (×3); H to 2 Co; O to 1 Si"}}, "at_the_top": {"bonds_to_the_slab_Å": {"O15–Co(s)": [2.13], "C22–Co(s)": [2.11], "C24–Co(s)": [2.04], "C25–Co(s)": [2.23], "H28–Co(s)": [1.56], "O29–Si(s)": [1.77]}, "own_bonds_Å": {"C2–C6": 1.5, "Co1–O7": 1.9, "C6–O7": 1.28, "C6–C8": 1.41, "C8–C10": 1.39, "C10–C11": 1.49, "Co1–O15": 1.97, "C10–O15": 1.33, "C16–C20": 1.5, "Co1–O21": 1.93, "C20–O21": 1.27, "C20–C22": 1.44, "C22–C24": 1.43, "C24–C25": 1.5, "Co1–O29": 1.95, "C24–O29": 1.44, "C30–C34": 1.51, "Co1–O35": 1.87, "C34–O35": 1.28, "C34–C36": 1.4, "C36–C38": 1.4, "C38–C39": 1.5, "Co1–O43": 1.88, "C38–O43": 1.28}, "bader_charge_e": -0.83, "bader_charges_e": {"Co1": 1.4, "C2": 0.01, "C6": 0.77, "O7": -1.05, "C8": -0.03, "C10": 0.63, "C11": 0.01, "O15": -1.08, "C16": 0.0, "C20": 0.81, "O21": -1.06, "C22": -0.12, "C24": 0.27, "C25": -0.16, "O29": -1.23, "C30": 0.02, "C34": 0.75, "O35": -1.05, "C36": -0.05, "C38": 0.74, "C39": 0.02, "O43": -1.05}, "work_function_eV": {"the_layer_alone": 5.19, "with_it": 3.87}, "wavenumbers_cm-1": "1002i 34 39 44 59 66 76 88 91 100 105 122 133 143 153 162 172 180 191 208 210 213 225 240 253 266 273 289 298 315 326 348 359 369 373 394 417 430 436 448 456 498 514 536 544 590 594 623 631 645 655 676 684 697 730 763 781 790 821 862 903 929 930 938 940 959 973 988 989 999 1003 1010 1012 1016 1022 1025 1068 1090 1164 1180 1205 1252 1254 1268 1318 1329 1333 1336 1345 1347 1378 1389 1391 1399 1401 1402 1404 1418 1419 1424 1426 1428 1452 1480 1494 1508 1531 1545 1719 2921 2927 2932 2950 2955 2963 2992 3005 3006 3008 3011 3020 3034 3051 3053 3054 3061 3074 3097 3119", "to_the_nearest_spectators_Å": ["H26–I(l) 2.72", "H23–I(l) 2.83", "H14–I(l) 3.00"], "structure_Å": "Co1 0.00 0.00 3.27; C2 0.29 -3.72 4.99; H3 -0.79 -3.86 5.11; H4 0.71 -3.41 5.96; H5 0.77 -4.67 4.70; C6 0.58 -2.62 4.00; O7 -0.36 -1.80 3.77; C8 1.89 -2.48 3.51; H9 2.64 -3.19 3.86; C10 2.34 -1.43 2.73; C11 3.81 -1.17 2.67; H12 4.05 -0.52 3.53; H13 4.08 -0.62 1.76; H14 4.40 -2.09 2.73; O15 1.55 -0.52 2.16; C16 -0.86 3.92 3.76; H17 0.04 4.07 4.37; H18 -1.74 3.81 4.41; H19 -1.04 4.80 3.13; C20 -0.75 2.66 2.95; O21 0.25 1.90 3.14; C22 -1.90 2.34 2.15; H23 -2.77 2.95 2.39; C24 -2.16 1.05 1.59; C25 -3.50 0.39 1.76; H26 -3.46 -0.25 2.65; H27 -4.32 1.12 1.86; H28 -3.13 -0.70 0.73; O29 -1.12 0.06 1.67; C30 2.07 0.65 6.79; H31 1.76 0.86 7.82; H32 2.68 -0.27 6.78; H33 2.70 1.47 6.43; C34 0.89 0.49 5.87; O35 1.21 0.11 4.69; C36 -0.41 0.76 6.31; H37 -0.54 1.05 7.35; C38 -1.55 0.68 5.50; C39 -2.92 0.93 6.07; H40 -2.89 1.21 7.13; H41 -3.53 0.02 5.95; H42 -3.42 1.72 5.49; O43 -1.55 0.40 4.25; Co(s) 1.57 -0.84 0.06; Co(s) -1.72 2.30 0.05; Co(s) -4.57 -0.71 0.14; Si(s) -0.53 0.13 0.01; I(l) -4.85 -2.55 2.25; I(l) -4.56 5.15 2.46; I(l) 4.74 -5.04 2.31"}}, "notes": ["In RPBE the reactant lies above the free molecule at this structure, so barriers and rates from that state mean little there."], "doubts": ["The barrier to getting through the layer from the gas has no estimate here, and may be what limits this step."], "run_times": ["a search for a fragment's layers with the learned potential PET-MAD (144 atoms): 2,284 s on 16 vCPUs (AMD EPYC).", "anneals by molecular dynamics, and relaxations with a learned potential, and not DFT (134 atoms): 41 s on one shared H100.", "relaxations with a learned potential, and not DFT (134 atoms): 2 s on one shared H100.", "rev-vdW-DF2 relaxation of a slab in our DFT code, 5 runs (134 atoms): 81 to 229 s each on 16 vCPUs (AMD EPYC, Intel Xeon).", "rev-vdW-DF2 single point on a slab in our DFT code, with a search for lower electronic states, 4 runs (134 to 177 atoms): 124 to 4,796 s each on 16 vCPUs (Intel Xeon).", "a search for a fragment's poses with the learned potential PET-MAD (171 atoms): 3,131 s on 16 vCPUs (AMD EPYC).", "a search for a step's saddles with the learned potential PET-MAD, 2 runs (171 to 177 atoms): 2,667 to 4,137 s each on 16 vCPUs (AMD EPYC).", "a search for a fragment's poses among spectators with the learned potential PET-MAD (177 atoms): 1,736 s on 16 vCPUs (Intel Xeon).", "rev-vdW-DF2 search for a saddle and its ends in our DFT code, with the learned potential PET-MAD choosing the steps (177 atoms): 2,975 s on 16 vCPUs (Intel Xeon).", "r²SCAN+rVV10 single point on a slab in our DFT code, with a search for lower electronic states, 2 runs (134 to 177 atoms): 298 to 500 s each on 16 vCPUs (Intel Xeon).", "optB88-vdW single point on a slab in our DFT code, with a search for lower electronic states, 2 runs (134 to 177 atoms): 77 to 128 s each on 16 vCPUs (AMD EPYC, Intel Xeon).", "RPBE single point on a slab in our DFT code, with a search for lower electronic states, 2 runs (134 to 177 atoms): 64 to 92 s each on 16 vCPUs (AMD EPYC, Intel Xeon).", "rev-vdW-DF2 force constants of an adsorbate by finite differences in our DFT code, 8 runs (177 atoms): 774 to 4,581 s each on 16 vCPUs (AMD EPYC, Intel Xeon)."]}